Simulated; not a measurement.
{"formula": "Ti4AlC2Sb", "space_group": "P-6m2", "property": "relaxed structure and formation energy", "method": {"name": "r²SCAN", "program": "dft", "known_error": "On alloys and other crystals with few anions or none in our tests, it missed measured formation enthalpies by 0.05 eV per atom and volumes by 1.5% on average. Its competing phases and elements may have used any of our builds. Put on one zero, their energies agreed within 0.13 meV per atom in nine of ten, but about one magnetic run in fifty ended in another state."}, "notes": ["A learned potential took the relaxation's first steps, and DFT finished it. No distortion of lower symmetry was looked for, except any that an order of spins or orbitals brings, so the crystal may be unstable against one.", "The values with spin–orbit coupling rest on a further run, with no atom moved. All the others leave it out.", "The hull is built from a list of measured and predicted phases of these elements, in the same method. Most of those were relaxed by a learned potential and then loosely by DFT, which in a few left the potential's cell as it was.", "In our tests the cohesive energies of 22 transition metals missed by 0.4 eV per atom on average, and a compound carries its elements' errors in proportion.", "The states at the Fermi level are averaged over about 0.1 eV.", "A label such as Ti1 counts that element's sites, in the structure's order.", "Our list of phases has no other structure of this formula, so none was compared."], "values": {"formation_energy_eV_per_atom": -0.761, "energy_above_hull_meV_per_atom": 43, "cohesive_energy_eV_per_atom": 5.77, "band_gap_eV": 0.0, "states_at_fermi_level_per_eV_per_atom": 0.36, "unenhanced_sommerfeld_coefficient_mJ_per_K2_per_mol_of_atoms": 0.84, "density_g_per_cm3": 5.25, "volume_Å3_per_atom": 14.4, "magnetic_order": "none", "formation_energy_with_spin_orbit_eV_per_atom": -0.761, "band_gap_with_spin_orbit_eV": 0.0, "states_at_fermi_level_with_spin_orbit_per_eV_per_atom": 0.36, "dimensions_of_bonding": 3, "is_polar": false, "nearest_neighbours_Å": {"Ti–C": 2.13, "Ti–Al": 2.89, "Ti–Sb": 2.9}, "neighbours": {"Ti1": "3 C at 2.13 Å, 9 Ti (3 at 2.88 and 6 at 3.14 Å) and 3 Sb at 2.90 Å", "Ti2": "3 C at 2.13 Å, 9 Ti (3 at 2.88 and 6 at 3.14 Å) and 3 Al at 2.89 Å", "Al": "6 Ti at 2.89 Å and 6 Al at 3.14 Å [anticuboctahedron]", "C": "6 Ti at 2.13 Å [CTi₆ octahedron, angles 85 to 95°]", "Sb": "6 Ti at 2.90 Å and 6 Sb at 3.14 Å [anticuboctahedron]"}, "lowest_mixture_of_other_formulas": [{"formula": "Ti3AlC2", "space_group": "P6_3/mmc", "share_of_atoms": 0.75, "formation_energy_eV_per_atom": -0.883, "structure_is_from": "the Materials Project"}, {"formula": "TiSb", "space_group": "P6_3/mmc", "share_of_atoms": 0.25, "formation_energy_eV_per_atom": -0.567, "structure_is_from": "the Materials Project"}], "energy_above_that_mixture_meV_per_atom": 43}, "structure": {"cell": {"a": 3.14, "c": 13.493}, "sites": [["Ti", "2g", 0, 0, 0.3327], ["Ti", "2h", "1/3", "2/3", 0.1668], ["Al", "1a", 0, 0, 0], ["C", "2i", "2/3", "1/3", 0.2503], ["Sb", "1d", "1/3", "2/3", 0.5]], "relaxed_in": "r²SCAN", "before_relaxation": {"source": "a calculated one from the Open Quantum Materials Database", "space_group": "P-6m2", "cell": {"a": 3.147, "c": 13.514}, "sites": [["Ti", "2g", 0, 0, 0.3322], ["Ti", "2h", "1/3", "2/3", 0.1659], ["Al", "1a", 0, 0, 0], ["C", "2i", "2/3", "1/3", 0.2493], ["Sb", "1d", "1/3", "2/3", 0.5]]}}, "notes_on_the_results": {"notes": ["Through its 3 C, each Ti shares edges with 3 Ti, and corners with 9 Ti (Ti–C–Ti 95 to 180°). That count leaves out Al and Sb.", "The formation energy is relative to ω-Ti (lower in r²SCAN than its usual form), fcc Al, graphite and rhombohedral Sb.", "No lower state came from starting with parallel spins."]}, "run_times": {"relaxation_and_ground_state": ["The learned potential PET-MAD, first guess at the structure, which DFT may not use (8 atoms): 13 s on 4 vCPUs (AMD EPYC).", "r²SCAN single point, 5 runs (8 atoms): from 8 s (363 k-points, light settings) to 18 s (1,024 k-points) on 4 vCPUs (AMD EPYC), summing to 65 s.", "r²SCAN relaxation (8 atoms, 432 k-points, 5 steps): 15 s on 4 vCPUs (AMD EPYC).", "r²SCAN relaxation (8 atoms, 1,024 k-points, 5 steps): 12 s on 16 vCPUs (AMD EPYC).", "r²SCAN single point with band energies (8 atoms, 441 k-points, bands at 164 k-points): 23 s on 4 vCPUs (AMD EPYC).", "r²SCAN single point with density of states (8 atoms, 243 k-points, 1,944-point k-mesh for the density of states): 14 s on 4 vCPUs (AMD EPYC).", "r²SCAN+SOC single point with density of states (8 atoms, 243 k-points, 1,944-point k-mesh for the density of states): 16 s on 16 vCPUs (AMD EPYC).", "Together these used 16 vCPU-minutes."]}}